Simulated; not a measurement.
{"material": "amorphous Si₆₃Ca₃₇ oxynitride with 36% N", "family": "silicate glasses and oxynitrides", "design": {"base": "Si", "second": "Ca", "second_percent": 37, "third": null, "third_percent": 0, "fourth": null, "fourth_percent": 0, "nitrogen": 36}, "nominal_atomic_percent": {"Ca": 15.54, "N": 20.88, "O": 37.12, "Si": 26.46}, "method": "One cell of this glass, which learned potentials quenched from the melt and DFT then relaxed. One cell's values scatter about the glass's. Springs kept the hot anions from pairing. So fast a quench leaves more disorder than a real glass has, and the composition may really crystallise or unmix. VASP then calculated the cells in r²SCAN+rVV10 at one k-point, without spin. A cell counts as relaxed if no force is over 0.15 eV/Å. A learned potential proposes how the ions follow a strain or a field, and directions in which it slides are pinned. That can leave one cell's modulus a fifth too high. The moduli are Voigt's averages, an upper bound. Neighbours are counted within 1.32 times the cation's usual distance to its three nearest anions, and their means are over the cations. The mean bond length averages each kind of bond's median. The formation energy is from the elements' crystals and molecules, whose runs had their own cutoff and k-meshes, with no correction. The electrons' responses are plain r²SCAN's. The spectrum is of independent electrons on a finer mesh, with the empty bands raised by HSE06's shift. Tauc's line is fitted where α is 30,000 to 200,000 per cm, and no gap is given where it ends well below the cells' lowest transitions. The index is at 633 nm, from ε∞ in a finite field, with that spectrum's dispersion.", "check_against_measurements": {"summary": "Against measurements on dense films and bulk glasses of oxides and oxynitrides, this method's mean error, and its root-mean-square error in a change, were: density 1% low and 5% (45 cases); Young's modulus 18% low and 21% (29 cases); index 1% high and 3% (34 cases); dielectric constant κ 3% low and 37% (76 cases); Tauc gap 13% low and 23% (31 cases, and 1 with no value). Over amorphous materials of all sorts, they were 1% high and 2% for 50 bond lengths, and 1% high and 13% for 53 coordination numbers. No formation energy or thermal conductivity was compared.", "properties": {"density": {"bar": "met", "least_change_taken_as_resolved": "12%"}, "Young's modulus": {"bar": "missed, with an error in a change of 21% (23% among films), against a bar of 11% and 64% for predicting no change", "least_change_taken_as_resolved": "26%"}, "refractive index": {"bar": "missed, with an error in a change of 4.1% among films, against a bar of 3.5% and 19% for predicting no change", "least_change_taken_as_resolved": "7%"}, "dielectric constant κ": {"bar": "missed, with an error in a change of 37% (45% among films), against a bar of 15% and 90% for predicting no change", "least_change_taken_as_resolved": "57%"}, "Tauc gap": {"bar": "missed, with an error in a change of 23%, against a bar of 9% and 39% for predicting no change", "least_change_taken_as_resolved": "26%"}, "mean bond length": {"bar": "missed, with an error in a change of 2.7% among films, against a bar of 2% and 22% for predicting no change", "least_change_taken_as_resolved": "4%"}, "mean coordination number": {"bar": "missed, with an error in a change of 13% (15% among films), against a bar of 10% and 69% for predicting no change", "least_change_taken_as_resolved": "17%"}}}, "atoms_in_the_cell": {"Ca": 15, "N": 20, "O": 35, "Si": 25}, "density_g_per_cm3": 2.898, "youngs_modulus_gpa": 121.714, "mean_coordination": 4.8, "mean_bond_length_angstrom": 2.05, "formation_energy_ev_per_atom": -2.461, "static_dielectric_constant": 8.9, "refractive_index": 1.78, "tauc_gap_ev": 5.439, "bulk_modulus_gpa": 81.921, "shear_modulus_gpa": 48.593, "electronic_dielectric_constant": 3.099, "hse06_gap_between_levels_at_gamma_ev": 4.447, "failures": [], "structure_from_the_learned_potential": {"cubic_cell_side_angstrom": 10.734, "positions_angstrom": {"Ca": [[4.803, 8.499, 9.745], [7.808, 5.786, 3.085], [8.423, 5.142, 5.963], [3.653, 0.247, 1.033], [6.139, 0.626, 6.445], [2.486, 2.12, 3.941], [9.535, 0.069, 5.599], [3.913, 8.791, 5.665], [3.219, 4.74, 10.631], [7.286, 1.867, 3.32], [0.595, 5.587, 3.252], [8.618, 9.569, 9.209], [10.257, 0.032, 2.099], [6.255, 5.384, 8.719], [4.386, 5.726, 3.355]], "N": [[6.207, 9.047, 6.139], [4.83, 7.213, 7.61], [1.5, 9.294, 5.792], [4.895, 4.413, 6.652], [5.853, 1.651, 1.407], [0.667, 9.029, 8.734], [8.356, 0.465, 0.363], [2.253, 2.709, 6.582], [7.893, 7.916, 4.216], [5.987, 9.67, 0.843], [5.895, 4.611, 1.708], [5.501, 3.502, 9.984], [0.266, 4.466, 7.677], [2.961, 5.14, 7.897], [9.491, 2.444, 9.202], [0.607, 3.593, 4.679], [1.29, 3.406, 10.051], [3.715, 8.594, 1.642], [4.223, 2.123, 8.024], [9.696, 2.536, 6.368]], "O": [[8.471, 0.424, 7.544], [8.663, 3.823, 4.0], [9.698, 1.434, 3.785], [5.48, 9.12, 3.61], [1.298, 6.399, 9.528], [9.974, 6.428, 4.766], [9.757, 8.534, 6.429], [9.701, 7.548, 10.228], [3.18, 9.999, 9.708], [2.276, 2.102, 1.535], [4.948, 6.32, 10.44], [1.774, 0.538, 7.9], [2.495, 6.06, 1.796], [9.662, 4.977, 9.898], [3.529, 6.504, 5.325], [7.442, 6.586, 7.2], [1.222, 8.222, 0.668], [6.322, 5.119, 4.622], [10.336, 2.14, 1.028], [6.796, 8.587, 8.732], [1.583, 10.605, 3.314], [7.915, 3.165, 0.663], [10.254, 9.129, 3.967], [6.275, 2.46, 5.186], [1.651, 7.92, 3.304], [6.021, 7.162, 2.027], [7.515, 6.175, 0.053], [7.074, 2.569, 7.903], [6.075, 0.771, 9.57], [4.129, 3.638, 4.156], [1.081, 0.538, 10.493], [7.48, 10.662, 4.507], [9.665, 5.968, 1.683], [1.077, 6.956, 7.034], [3.779, 0.383, 6.003]], "Si": [[0.574, 7.795, 9.979], [4.096, 5.995, 6.745], [1.195, 9.283, 4.148], [5.704, 2.236, 8.933], [6.843, 9.149, 4.599], [0.623, 8.511, 6.969], [6.411, 7.866, 7.318], [9.813, 2.858, 4.537], [1.718, 10.38, 9.243], [5.336, 8.704, 2.014], [9.153, 6.106, 0.189], [8.947, 2.033, 0.098], [10.593, 3.789, 9.253], [3.017, 1.228, 7.116], [8.674, 2.007, 7.764], [0.627, 3.336, 6.381], [1.392, 5.728, 8.011], [6.043, 6.02, 0.832], [3.551, 3.604, 7.348], [6.202, 3.217, 0.786], [9.406, 7.922, 4.833], [1.151, 2.136, 0.384], [6.614, 0.425, 0.46], [2.36, 7.695, 1.801], [5.45, 3.832, 5.101]]}}, "structure_relaxed_by_dft": {"cubic_cell_side_angstrom": 10.709, "positions_angstrom": {"Ca": [[4.779, 8.47, 9.722], [7.804, 5.789, 3.083], [8.403, 5.09, 5.965], [3.619, 0.235, 1.077], [6.129, 0.633, 6.418], [2.504, 2.121, 3.929], [9.482, 0.053, 5.568], [3.913, 8.757, 5.644], [3.238, 4.676, 10.667], [7.284, 1.875, 3.289], [0.605, 5.56, 3.243], [8.564, 9.566, 9.208], [10.225, 0.005, 2.069], [6.25, 5.38, 8.7], [4.363, 5.72, 3.347]], "N": [[6.205, 9.034, 6.127], [4.819, 7.201, 7.596], [1.497, 9.296, 5.78], [4.898, 4.404, 6.643], [5.816, 1.641, 1.397], [0.675, 9.017, 8.721], [8.336, 0.473, 0.381], [2.259, 2.7, 6.559], [7.874, 7.921, 4.166], [5.987, 9.631, 0.838], [5.844, 4.587, 1.713], [5.498, 3.494, 9.95], [0.263, 4.458, 7.648], [2.954, 5.125, 7.879], [9.466, 2.438, 9.186], [0.615, 3.579, 4.66], [1.285, 3.417, 10.028], [3.703, 8.566, 1.612], [4.224, 2.114, 7.995], [9.686, 2.515, 6.348]], "O": [[8.447, 0.414, 7.524], [8.64, 3.8, 3.976], [9.685, 1.41, 3.762], [5.44, 9.106, 3.607], [1.285, 6.39, 9.514], [9.921, 6.391, 4.741], [9.731, 8.501, 6.404], [9.664, 7.541, 10.211], [3.177, 9.996, 9.697], [2.293, 2.142, 1.533], [4.927, 6.292, 10.408], [1.763, 0.563, 7.897], [2.479, 6.037, 1.783], [9.614, 4.973, 9.85], [3.516, 6.48, 5.314], [7.417, 6.561, 7.161], [1.197, 8.222, 0.687], [6.319, 5.12, 4.609], [10.315, 2.158, 1.043], [6.781, 8.543, 8.726], [1.609, 10.574, 3.273], [7.889, 3.162, 0.69], [10.238, 9.105, 3.946], [6.277, 2.461, 5.166], [1.665, 7.892, 3.311], [5.983, 7.131, 2.04], [7.491, 6.153, 0.079], [7.067, 2.57, 7.871], [6.084, 0.759, 9.534], [4.125, 3.636, 4.147], [1.074, 0.545, 10.495], [7.442, 10.658, 4.481], [9.658, 5.943, 1.677], [1.089, 6.947, 7.018], [3.784, 0.365, 5.99]], "Si": [[0.566, 7.787, 9.964], [4.084, 5.98, 6.74], [1.201, 9.268, 4.134], [5.701, 2.227, 8.902], [6.82, 9.136, 4.577], [0.624, 8.499, 6.949], [6.398, 7.851, 7.297], [9.802, 2.84, 4.507], [1.708, 10.371, 9.233], [5.318, 8.679, 2.012], [9.129, 6.092, 0.188], [8.927, 2.038, 0.111], [10.565, 3.788, 9.224], [3.014, 1.222, 7.097], [8.664, 2.0, 7.742], [0.632, 3.322, 6.361], [1.387, 5.716, 7.998], [6.012, 5.995, 0.839], [3.552, 3.594, 7.332], [6.173, 3.205, 0.787], [9.378, 7.897, 4.81], [1.15, 2.154, 0.393], [6.591, 0.42, 0.46], [2.349, 7.674, 1.798], [5.45, 3.833, 5.091]]}}, "run_times": ["melt and quench on the learned potential PET-MAD-S 1.6 (with VASP's single points, to correct its pressure), 6 runs (95 to 102 atoms): 3,081 to 8,652 s each on 4 vCPUs (AMD EPYC, Intel Xeon).", "r²SCAN+rVV10 relaxation in VASP, 6 runs (95 to 102 atoms): 320 to 421 s each on 16 vCPUs (AMD EPYC, Intel Xeon).", "r²SCAN response to a field in VASP, 4 runs (95 to 102 atoms): 1,137 to 1,888 s each on 16 vCPUs (AMD EPYC, Intel Xeon).", "r²SCAN response to a field in VASP (again, by damped steps, as the Born charges had missed their sum rule) (98 atoms): 3,198 s on 16 vCPUs (AMD EPYC).", "r²SCAN+rVV10 force constants in VASP, 4 runs (95 to 102 atoms): 438 to 799 s each on 16 vCPUs (AMD EPYC, Intel Xeon).", "r²SCAN+rVV10 elastic constants in VASP, 5 runs (95 to 102 atoms): 666 to 1,444 s each on 16 vCPUs (AMD EPYC, Intel Xeon).", "HSE06 levels in VASP, 4 runs (95 to 102 atoms): 167 to 215 s each on 16 vCPUs (AMD EPYC).", "r²SCAN optical spectrum in VASP, 4 runs (95 to 102 atoms): 644 to 986 s each on 16 vCPUs (AMD EPYC).", "r²SCAN+rVV10 elastic constants in VASP, with no result: 803 s on 16 vCPUs (AMD EPYC)."]}